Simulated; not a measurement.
{"film": "amorphous In–Ga oxide (In:Ga = 1:2)", "defect": "an oxygen vacancy", "method": "Plane-wave PAW DFT in VASP 6.6.1, with the potentials In_d, Ga_d_GW, Zn, O and H, at 450 eV, in a periodic amorphous cell of about 72 metal atoms, made self-consistent at the one k-point (¼, ¼, ¼). Each run begins with a rough one in PBEsol, which in a charged cell gives a BRMIX warning, as it starts from neutral atoms. Every run is a single point at a structure that r²SCAN relaxed in our DFT code, in a cell that a learned potential had quenched. A defect's structure is a minimum from a search about one site. It needn't be the lowest there, nor its charge the stable one. The cell has one defect for about 100 O, and a uniform background cancels any charge. Its O are matched to the perfect film's by the least movement, which also names any vacant site, and a distance from the defect is from the nearest of that site and its H. r²SCAN and LAK are meta-GGAs, and HSE06 is a screened hybrid. A shift is a core electron's binding energy, as XPS sees it, less its element's mean in the perfect cell. An initial-state shift has no hole, and is that of the depth of r²SCAN's 1s level, for the metals too. A shift with the hole comes from the cost in total energy of taking an electron from one atom's O 1s, In 3d, Ga 2p or Zn 2p shell and out of the cell, while the valence electrons relax, without spin, and the atoms and the other core electrons are held. That cost less the 1s level's depth is set against its mean over eight O, or two atoms of that metal, drawn at random from the perfect cell, and the difference is added to the initial-state shift. A defect's cell is aligned with the perfect one on the levels of the half of the atoms that lie furthest from the defect. The atoms described are any hydroxyl's O, the nearest metal to any H on metal and, where electrons are trapped, the nearby metal or pair of metals whose spheres gain most s electrons in r²SCAN. Beside an H, those must also match the metals that hold the electrons in our DFT code. If that leaves no O or no metal, the most changed one is added, which is that within 4 Å whose 1s level the defect moves most, up or down. In, Ga and Zn count as bonded to O within 2.65, 2.35 and 2.5 Å, and to H within 2.45, 2.2 and 2.25, and H to O within 1.3.", "film's_making": "The film is modelled by 8 cubic, periodic and stoichiometric cells of 180 atoms, with no surface and no hydrogen of their own. A learned potential cooled each from a melt, at 10 K/ps from 1,900 to 700 K, at no pressure. r²SCAN relaxed the cells to zero pressure, though a cube keeps a shear stress of about 1 GPa, and aged them: it put a vacancy (neutral, and +2) or a proton at each O, or a hydride beside each metal atom, relaxed, undid that and relaxed again, and kept any form that was over 0.04 eV lower with no O–O or metal–metal bond. A wider search can still find lower ones. A sputtered or ALD film isn't made so, and its structure may differ.", "known_errors": "An initial-state shift can have the wrong sign beside a defect: in our first 450 or so defects, r²SCAN's hole added 0.4 to 1.0 eV at a hydroxyl, and took 0.3 to 1.0 eV from a metal with trapped electrons, 0.2 ± 0.1 from a hydride's metal and 0.1 ± 0.2 from an O beside a vacancy. Beside a charged defect that was alone, with no free carriers, the shifts would be roughly 0.2 eV higher for each positive charge and lower for each negative one, which can be 100% of them, and that isn't added. The few drawn atoms leave the zero of the shifts with a hole unsure by about 0.04 eV, or 8% of a shift of 0.5 eV. In five defects' cells, a cutoff of 600 eV or four k-points moved r²SCAN's shifts by at most 0.01 eV, or 2% of their mean size. Between gases, such shifts were within about 5% of those of PySCF with all electrons, though each metal had only two or three gases. No larger cell was tried, and no second code has repeated a film.", "lab_check": "Against hydroxyls' measured O 1s shifts in eight crystalline hydroxides and oxyhydroxides, r²SCAN's were 14% (0.16 eV) off on average, mostly too small, which passes our bar of 25%. LAK's and HSE06's were 12% off. In amorphous InGaZnO₄, ZnGa₂O₄ and ZnAl₂O₄, seven separations of O 1s from a metal's line, less the same in that metal's own oxide, were 92% (0.23 eV) off in r²SCAN, which misses that bar, though the sources themselves scatter by 0.1 to 0.3 eV. The shifts of metal–metal bonds in GaSe and InSe had the right sign and were 33% too small, but are too few for a test. No shift at a vacancy or a hydride was checked.", "series": "XPS shifts: oxygen vacancies in amorphous In–Ga oxide (In:Ga = 1:2)", "cell": {"name": "cell 6, site 160", "atoms_with_no_defect": "In24 Ga48 O108", "side_Å": 13.07, "film's_density_g/cm³": 5.82}, "charge": "+2", "metals_about_the_vacant_site_in_the_perfect_film": "InGa2", "atoms_within_4_Å_of_the_defect_or_described_below,_by_their_numbers_in_this_cell,_xyz_in_Å": "the vacant site: 0.00 0.00 0.00; O 123: 1.33 0.60 1.18; Ga 52: -0.10 -0.18 2.01; O 145: 1.01 -0.09 -2.02; Ga 46: -0.05 -1.58 -1.73; In 10: 2.12 1.08 -0.66; O 159: -1.93 -0.03 1.57; O 155: -0.86 -2.37 -0.24; O 112: -1.86 1.20 -1.33; Ga 64: -2.54 1.34 0.38; Ga 35: -0.50 2.23 -2.08; O 81: 0.61 -1.75 2.60; O 136: 1.16 2.73 -1.44; O 120: -1.56 2.78 1.10; O 130: -1.50 -1.20 -2.84; O 89: -0.12 1.10 3.35; O 165: 1.30 -2.91 -1.65; Ga 26: 2.23 1.88 2.31; O 131: -3.53 -0.94 -0.84; In 23: -2.90 -2.44 0.40; O 78: 3.78 -0.20 -0.54; Ga 37: -3.08 0.10 -2.43", "atoms": [{"line": "O 1s of atom 145", "is": "the most changed O within 4 Å", "neighbours_(and_how_many_O_each_metal_has)": "Ga at 1.85 Å (4 O), Ga at 1.92 Å (4 O), In at 2.11 Å (5 O)", "from_the_defect_Å": 2.26, "in_the_perfect_film": "Ga at 1.82 Å (4 O), Ga at 1.91 Å (5 O), In at 2.12 Å (6 O)", "moved_from_there_Å": 0.31, "initial-state_shift_in_r²SCAN_eV": 0.53, "of_which_the_change_from_the_perfect_film_eV": 1.03, "shift_with_the_hole_eV": {"r²SCAN": 0.45, "LAK": 0.46, "HSE06": 0.47}}, {"line": "Ga 2p of atom 46", "is": "the most changed metal within 4 Å", "neighbours": "O at 1.85, 1.87, 1.87 and 1.90 Å; nearest metal Ga at 3.09 Å", "from_the_defect_Å": 2.34, "in_the_perfect_film": "O at 1.91, 1.91, 1.93, 1.95 and 2.00 Å; nearest metal In at 3.11 Å", "moved_from_there_Å": 0.41, "initial-state_shift_in_r²SCAN_eV": 0.58, "of_which_the_change_from_the_perfect_film_eV": 0.65, "shift_with_the_hole_eV": {"r²SCAN": 0.53, "LAK": 0.54, "HSE06": 0.58}}], "other_atoms_within_4_Å": {"columns": "the atom (and its neighbours), its distance from the defect in Å, its initial-state shift in r²SCAN, and the change in that from the perfect film, in eV", "rows": ["O 123 (InGa2, was InGa3) 1.88 0.28 0.19", "Ga 52 (4 O, was 5 O) 2.02 0.52 0.41", "In 10 (5 O, was 6 O) 2.47 0.19 0.10", "O 159 (Ga3, was InGa3) 2.49 1.04 0.39", "O 155 (InGa2) 2.53 0.51 0.70", "O 112 (Ga3) 2.58 0.58 0.35", "Ga 64 (4 O) 2.90 0.40 0.13", "Ga 35 (4 O) 3.09 -0.01 0.05", "O 81 (InGa2) 3.19 0.69 0.60", "O 136 (In2Ga) 3.30 0.17 0.15", "O 120 (Ga3) 3.38 0.56 0.15", "O 130 (InGa3) 3.43 0.37 0.20", "O 89 (InGa2) 3.53 0.23 0.08", "O 165 (Ga3) 3.59 0.44 0.28", "Ga 26 (4 O) 3.72 0.15 0.19", "O 131 (In2Ga) 3.75 -0.16 -0.03", "In 23 (5 O, was 6 O) 3.81 0.23 0.15", "O 78 (In2Ga) 3.83 0.30 0.22", "Ga 37 (5 O) 3.92 0.00 0.13"]}, "initial-state_shifts_in_r²SCAN_of_the_cell's_107_O": {"mean_change_from_the_perfect_film_of_the_13_within_4_Å_eV": 0.33, "greatest_eV": {"here": 1.04, "at_the_same_sites_in_the_perfect_film": 0.97}, "number_over_+0.8_eV": {"here": 3, "at_the_same_sites_in_the_perfect_film": 2}}, "rough_addition_to_the_shifts_beside_the_defect_if_it_were_alone,_with_no_background_or_free_carriers,_as_a_point_charge_in_the_film's_calculated_static_permittivity_eV": 0.4, "mean_seconds_for_one_hole_on_16_vCPUs,_with_the_last_two_starting_from_r²SCAN's_orbitals": {"the start in PBEsol": 268, "r²SCAN": 391, "LAK": 448, "HSE06": 2724}, "run_times": ["r²SCAN ground state, with core levels and field gradients, in VASP, 2 runs (179 to 180 atoms): 742 to 831 s each on 16 vCPUs (AMD EPYC, Intel Xeon).", "single points with a core hole in r²SCAN, then LAK, then HSE06, in VASP, 2 runs (179 atoms): 3,777 to 3,887 s each on 16 vCPUs (Intel Xeon).", "LAK ground state, with core levels and field gradients, in VASP (179 atoms): 710 s on 16 vCPUs (Intel Xeon).", "HSE06 ground state, with core levels and field gradients, in VASP (179 atoms): 2,669 s on 16 vCPUs (AMD EPYC)."]}